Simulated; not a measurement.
{"formula": "KPuF6", "space_group": "P-31c", "property": "orbital make-up of the electronic states", "method": {"name": "r²SCAN+U (U = 1 eV on Pu), with Löwdin's projections of the states", "program": "dft", "known_error": "We haven't tested it with a U on an f shell, and without a U another choice of orbitals often changes a share by 10 to 60% of itself, and typically moves a centre by 0.1 eV, or by 0.3 for an early metal's d and 0.7 for a metal's p."}, "notes": ["The DFT code projects the states on free atoms' orbitals, made orthogonal by Löwdin's method, and our own script averages over energy, so counts and shares are approximate.", "A shell's centre is the mean energy of the middle 80% of its filled states, over all its element's atoms, and its marks are the means around their 10% and 90% points. Its count includes its share of the bonds, so a formally empty shell has one too.", "What a shell has below the lowest energy that is counted, as in the 2s bands of N, O and F, is left out, so its count can be short.", "Energies are from the valence-band top, and states are counted down to −12 eV, or −17 for K 3p. A shell may have gaps between its marks, so its centre is a mean and needn't be a level. Weight in a distant band can pull a mark far out, and the centre too.", "The U lowers the filled states of the shell that it acts on and raises the empty ones, so these figures depend on its size.", "In reality the 5f states of Pu are much changed by spin–orbit coupling and by correlation, which are left out, so their figures are only a rough guide.", "The shares of the highest filled and the lowest empty state are means over any states that are degenerate with them. Those within 0.3 eV can differ, since a flatter band nearby can outweigh that state.", "The rest of the states lies in shells that aren't named, such as most elements' outer s, or in no orbital, as between the atoms. Most metals' empty p shells aren't projected on, so their neighbours' counts and shares take in part of that weight.", "The d shell of Pu is wide enough to take in part of the neighbours' states, so its weight in the filled states can be too high.", "The remaining notes are on the crystal's structure and ground state.", "r²SCAN+U can choose the wrong magnetic order, or give one to a crystal that really has none."], "caution": "The crystal's structure or ground state is in some doubt; see the notes after the results.", "values": {"filled_shells": {"K 3p": {"electrons_per_atom": 6.0, "centre_eV": -9.59, "lower_mark_eV": -9.6, "upper_mark_eV": -9.5}, "Pu 6d": {"electrons_per_atom": 1.2, "centre_eV": -2.88, "lower_mark_eV": -3.4, "upper_mark_eV": -2.5}, "Pu 5f": {"electrons_per_atom": 4.4, "centre_eV": -1.47, "lower_mark_eV": -2.6, "upper_mark_eV": 0.0}, "F 2p": {"electrons_per_atom": 5.4, "centre_eV": -2.08, "lower_mark_eV": -3.2, "upper_mark_eV": -1.1}}, "shares_within_0.3_eV_of_the_valence_band_top_percent": {"Pu 5f": 58, "F 2p": 40, "the rest": 2}, "shares_within_0.3_eV_of_the_conduction_band_bottom_percent": {"Pu 5f": 99, "the rest": 1}, "shares_of_the_highest_filled_state_percent": {"Pu 5f": 57, "F 2p": 41, "the rest": 2}, "shares_of_the_lowest_empty_state_percent": {"Pu 5f": 99, "the rest": 1}, "other_spins_edge_below_the_valence_band_top_eV": 1.04, "other_spins_edge_above_the_conduction_band_bottom_eV": 0.35, "top_and_bottom_have_opposite_spins": false}, "structure": {"cell": {"a": 5.451, "c": 12.248}, "sites": [["K", "2c", "1/3", "2/3", 0.25], ["Pu", "2b", 0, 0, 0], ["F", "12i", 0.0005, 0.3046, 0.1003]], "relaxed_in": "r²SCAN+U (U = 1 eV on Pu)", "starting_structure": "a calculated one from the Alexandria database"}, "ground_state": {"method": "r²SCAN+U", "program": "dft", "energy_above_hull_meV_per_atom": 0, "magnetic_order": "ferromagnetic", "kind_of_order_is_decided_in_this_method": false}, "notes_on_the_results": {"notes": ["The highest energy at which K 3p holds most of the states is −9.48 eV, and the next band begins 5.90 eV above that.", "The remaining notes are on the crystal's structure and ground state.", "The ground state's moments on plutonium are the spins alone, without the orbital moments that spin–orbit coupling brings. The real moments on plutonium, and their order, may be quite different, or they may vanish.", "The magnetic order is undecided, since the lowest states are too close to rank with confidence.", "The electrons with a U may settle in several states, and this is the lowest that a search found in this cell."]}, "run_times": {"this_property": ["r²SCAN+U single point with density of states (16 atoms, 108 k-points, 720-point k-mesh for the density of states, spin-polarised): 36 s on 16 vCPUs (AMD EPYC)."]}}